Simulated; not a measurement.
{"step": "cyclo[CH(CH3)CH2N(CH3)2SiO]* → SiOCH(CH2N(CH3)2)(CH3)*", "face": "Ni(111)", "about": "Part of a network of reactions for the thermal atomic layer deposition of Ni on itself. The slab was cut from the crystal at rev-vdW-DF2's lattice (a = 3.497 Å), and is 6.1 Å thick, with its lowest 50% of atoms held. It's a magnet in rev-vdW-DF2, with up to 0.7 μB on an atom, and the learned potentials that proposed its structures take no spin. In rev-vdW-DF2's tests of this slab with Cl, CO and an adatom, a finer k-mesh than the energies' moved an energy of adsorption by up to 0.01 eV (0.8%), a wider cell (where the site was the same) by 0.007 eV (0.4%), and more held layers by 0.01 eV (0.6%), where the percentages are of those energies' mean size. r²SCAN+rVV10 makes the clean slab a stronger magnet than rev-vdW-DF2 does (0.81 μB an atom against 0.65), and can stand apart on it: counted from CH₄ and H₂, it puts a C atom 0.48 eV higher, against at most 0.13 on the pure metals without spin.", "method": "Plane-wave PAW DFT in our DFT code. rev-vdW-DF2 made the structures and vibrations, from starts that learned potentials proposed, and r²SCAN+rVV10, optB88-vdW and RPBE are single points on those structures. optB88-vdW is close kin to rev-vdW-DF2, so their agreement shows little, and RPBE has no dispersion, so it binds large fragments too weakly. A star marks what is adsorbed. Each fragment is alone in its cell on a clean face, where a film that grows is crowded and rough. Energies are electronic, with no zero-point energy unless they say so. The slab is Ni64, with its lowest 32 atoms held, in a cell of 0.85 nm² by 25 Å, with a dipole correction. Its k-mesh is 2×2 shifted for structures and 3×3 shifted for energies, which are extrapolated from a Gaussian smearing of 0.2 eV. Each energy had a search for lower electronic states. rev-vdW-DF2's also tested for a magnet, and the other methods have spin only where it found one. Wavenumbers are with the slab held still, so by the reduced mass the stretch of a bond to one of its atoms is too low, by up to about half where that atom is much the lighter. Reactants and products are each at their lowest found, and apart, from runs that aren't among those timed here. Atoms count as bonded within 1.22 times the sum of their covalent radii plus 0.1 Å, and hollows of different stacking aren't told apart.", "search": "The learned potential PET-MAD began 18 scans and 40 guesses with the bonds half made, and refined the lowest, which it also tried at 24 other places. Another learned potential climbed from 32 copies of the lowest tops. DFT tried 1 of the lowest paths, and a lower one may exist. Moves between sites and conformers are taken to be faster than the step. One calculator jumped between all these structures, which is the likely cause of any warning on its trajectory's energy.", "known_errors": ["Against 15 barriers of small molecules on Ru, Rh, Ir and NiAl, derived from measurements (three are those of functionals that match molecular beams, one of them RPBE), the mean absolute error was 0.41 eV (46% of the mean size) in rev-vdW-DF2, 0.50 (55%) in r²SCAN+rVV10, 0.35 (39%) in optB88-vdW and 0.16 (18%) in RPBE. On average rev-vdW-DF2 put the 7 from the gas 0.56 eV (77%) too low, the 5 splittings on the surface 0.29 eV (31%) too low and the 3 recombinations 0.28 eV (22%) too high. In rev-vdW-DF2, 29 differences between them of over 0.2 eV (0.87 on average) were 58% off, and 86% had the right sign. So rev-vdW-DF2 missed our pass mark (0.2 eV and 25%, with differences under 50% off and 85% right in sign). RPBE met it. Trends between faces are barely tested. No measured case had a halogen, a precursor or a large ligand, or was on Mo or a silicide.", "A random 162 steps were searched again on PET-MAD alone, about three times as hard and from another seed. In rev-vdW-DF2 its top was over 0.1 eV lower (about 14% of a typical barrier) in 24, and that much higher in 11. Only 10 of the lower ones were converged saddles that lead to the products, and those were at most 0.5 eV lower.", "As a test of the program alone, VASP made r²SCAN+rVV10 single points on the same structures for 1099 steps of smaller fragments without spin. Its barriers differed from our DFT code's by a mean 0.004 eV (0.6% of their mean size), and by at most 0.03."], "outcome": "The top is a saddle that was converged on DFT's forces, with a negative curvature along its mode. DFT relaxations from its two sides gave the structures before and after it. Those could stop at 0.05 eV/Å, so either may be a shelf and no true minimum.", "reaction_energy_eV": {"rev-vdW-DF2": 0.23, "r²SCAN+rVV10": 0.07, "optB88-vdW": 0.19, "RPBE": 0.59, "range": "0.52 eV, 193% of their mean size (0.16 eV without RPBE)", "signs": "agree"}, "in_rev-vdW-DF2": {"apart": {"cyclo[CH(CH3)CH2N(CH3)2SiO]*": "Si to 3 Ni", "SiOCH(CH2N(CH3)2)(CH3)*": "N to 1 Ni; Si to 3 Ni"}, "along_the_path": {"before": {"eV_against_the_top_on_the_structures_mesh": -2.5, "parting_N10–Si19_Å": 2.12, "bonded": "Si to 3 Ni"}, "top": {"eV_against_the_top_on_the_structures_mesh": 0.0, "parting_N10–Si19_Å": 4.37, "bonded": "C to 1 Ni; N to 2 Ni; Si to 3 Ni"}, "after": {"eV_against_the_top_on_the_structures_mesh": -1.46, "parting_N10–Si19_Å": 4.17, "bonded": "C to 1 Ni; N to 2 Ni; Si to 4 Ni"}}, "at_the_top": {"bonds_to_the_slab_Å": {"C7–Ni(s)": [2.35], "N10–Ni(s)": [1.98, 2.22], "Si19–Ni(s)": [2.14, 2.15, 2.21]}, "own_bonds_Å": {"C1–C5": 1.52, "C5–C7": 1.53, "N10–C11": 1.48, "N10–C15": 1.48, "C5–O20": 1.45, "Si19–O20": 1.65}, "bader_charge_e": 0.43, "bader_charges_e": {"C1": 0.04, "C5": 0.47, "C7": -0.03, "N10": -0.87, "C11": 0.28, "C15": 0.28, "Si19": 1.35, "O20": -1.33}, "work_function_eV": {"clean": 5.33, "with_it": 3.82}, "d_band_centre_of_the_bonded_atoms_when_clean_eV": -1.46, "moment_of_the_cell_μB": {"clean": 41.45, "with_it": 39.58}, "largest_move_of_a_slab_atom_Å": 0.89, "wavenumbers_cm-1": "410i 54 76 84 117 130 198 201 223 226 235 255 270 279 304 340 370 401 450 477 542 698 777 865 873 930 976 986 1046 1061 1087 1094 1100 1115 1175 1244 1276 1308 1349 1370 1389 1398 1400 1418 1421 1430 1432 1444 2859 2863 2878 2929 2934 2948 2965 2982 2992 3018 3031 3058", "structure_Å": "C1 0.00 0.00 4.98; H2 -1.02 0.35 5.17; H3 0.71 0.79 5.28; H4 0.19 -0.90 5.58; C5 0.16 -0.31 3.49; H6 -0.03 0.61 2.91; C7 1.54 -0.90 3.20; H8 2.20 -0.68 4.05; H9 1.52 -1.98 3.02; N10 3.14 -0.29 2.14; C11 4.07 -1.27 2.75; H12 5.10 -1.03 2.43; H13 4.03 -1.22 3.86; H14 3.83 -2.29 2.42; C15 3.39 1.03 2.75; H16 3.33 0.98 3.85; H17 2.67 1.77 2.37; H18 4.41 1.37 2.48; Si19 -0.96 -1.70 1.56; O20 -0.85 -1.29 3.15; Ni(s) 1.63 -0.52 0.88; Ni(s) 3.99 -0.39 0.09; Ni(s) -0.83 -0.31 -0.07; Ni(s) 0.38 -2.58 0.03; Ni(s) -2.19 -2.60 0.03"}}, "notes": ["Past the top further bonds part, to give SiOCH(CH2)(CH3)* + N(CH3)2*, so the path doesn't end at the equation's products, and any backward rate follows only from detailed balance."], "notes_on_the_results": {"doubts": ["The top moves an atom of the slab by 0.89 Å, so it doesn't simply lie on the face as that was cut."]}, "run_times": ["a search for a fragment's poses with the learned potential PET-MAD (84 atoms): 625 s on 16 vCPUs (AMD EPYC).", "a search for a step's saddles with the learned potential PET-MAD (84 atoms): 1,429 s on 16 vCPUs (AMD EPYC).", "rev-vdW-DF2 search for a saddle and its ends in our DFT code, with the learned potential PET-MAD choosing the steps (84 atoms): 3,734 s on 16 vCPUs (AMD EPYC).", "rev-vdW-DF2 relaxation of a slab in our DFT code (64 atoms): 78 s on 16 vCPUs (AMD EPYC).", "rev-vdW-DF2 single point on a slab in our DFT code, with a search for lower electronic states, 3 runs (64 to 84 atoms): 123 to 237 s each on 16 vCPUs (AMD EPYC, Intel Xeon).", "r²SCAN+rVV10 single point on a slab in our DFT code, with a search for lower electronic states, 2 runs (64 to 84 atoms): 493 to 859 s each on 16 vCPUs (AMD EPYC).", "optB88-vdW single point on a slab in our DFT code, with a search for lower electronic states, 2 runs (64 to 84 atoms): 248 to 463 s each on 16 vCPUs (Intel Xeon).", "RPBE single point on a slab in our DFT code, with a search for lower electronic states, 2 runs (64 to 84 atoms): 187 to 309 s each on 16 vCPUs (AMD EPYC, Intel Xeon).", "searches for saddles and their ends with a learned potential, and not DFT (84 atoms): 20 s on one shared H100.", "rev-vdW-DF2 force constants of an adsorbate by finite differences in our DFT code, 4 runs (84 atoms): 683 to 1,172 s each on 16 vCPUs (AMD EPYC)."]}